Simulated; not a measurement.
{"formula": "DyAg(C2O4)(SO4)·H2O", "space_group": "C2/m", "property": "electric field gradients and quadrupole couplings", "method": {"name": "r²SCAN+rVV10", "program": "our DFT code", "known_error": "In our tests on 74 crystals, 83 quadrupole couplings of various elements lay typically 10% from the measured ones, and within 25% four times in five, though small ones can be far off."}, "notes": ["The gradients are for atoms at rest. Vzz is the tensor's principal value of largest size. A coupling is the size of eQVzz/h, for the isotope's tabulated quadrupole moment Q (Stone, IAEA, INDC(NDS)-0833, 2021). A site's number counts its element's sites in the structure's order.", "Our tests had no ²H. Where water or a CH₃, NH₃ or NH₄ group turns, a measured coupling is an average, and can be far smaller.", "Any hyperfine field from the 4f moments of Dy is left out.", "The remaining notes are on the crystal's structure and ground state.", "Dy is calculated as trivalent, with its 4f electrons held in the core, so their moment and levels are left out. Its PAW file is pslibrary's, regenerated with an added f projector that was set by agreement with VASP.", "r²SCAN+rVV10 puts Cu's and Ag's filled d levels too high, so such a compound's gap is typically 0.8 to 1.5 eV too narrow, and can close."], "caution": "Some of these results are doubtful; see the notes after them.", "structure": {"cell": {"a": 13.518, "b": 6.853, "c": 8.991, "beta": 116.37}, "sites": [["Ag", "4i", 0.0822, 0, 0.1675], ["Dy", "4i", 0.2443, 0, 0.7626], ["H", "4i", 0.3036, 0, 0.4815], ["H", "4i", 0.4169, 0, 0.642], ["C", "4g", 0, 0.3899, 0], ["C", "4i", 0.018, 0, 0.4303], ["S", "4i", 0.3286, 0, 0.2034], ["O", "4i", 0.0564, 0, 0.7162], ["O", "4i", 0.1199, 0, 0.4726], ["O", "4i", 0.2564, 0, 0.0222], ["O", "4i", 0.3366, 0, 0.6014], ["O", "4i", 0.4447, 0, 0.2394], ["O", "8j", 0.0901, 0.3081, 0.0889], ["O", "8j", 0.1985, 0.3267, 0.7216]], "relaxed_in": "r²SCAN+rVV10", "starting_structure": "a calculated one from the Materials Project"}, "values": {"sites": {"Ag": {"Vzz_1e21_V_per_m2": 9.43, "asymmetry": 0.75}, "Dy": {"Vzz_1e21_V_per_m2": null}, "H1": {"Vzz_1e21_V_per_m2": 4.1, "asymmetry": 0.14, "isotope": "2H", "quadrupole_coupling_size_MHz": 0.284, "highest_NQR_line_MHz": 0.222}, "H2": {"Vzz_1e21_V_per_m2": 3.42, "asymmetry": 0.16, "isotope": "2H", "quadrupole_coupling_size_MHz": 0.237, "highest_NQR_line_MHz": 0.187}, "C1": {"Vzz_1e21_V_per_m2": 3.75, "asymmetry": 0.38}, "C2": {"Vzz_1e21_V_per_m2": 3.62, "asymmetry": 0.26}, "S": {"Vzz_1e21_V_per_m2": -1.6, "asymmetry": 0.15, "isotope": "33S", "quadrupole_coupling_size_MHz": 2.68, "highest_NQR_line_MHz": 1.35}, "O1": {"Vzz_1e21_V_per_m2": -10.6, "asymmetry": 0.66, "Vzz_axis": "at 89° to its shortest bond (to C)", "isotope": "17O", "quadrupole_coupling_size_MHz": 6.54, "highest_NQR_line_MHz": 1.83}, "O2": {"Vzz_1e21_V_per_m2": -10.4, "asymmetry": 0.69, "Vzz_axis": "at 89° to its shortest bond (to C)", "isotope": "17O", "quadrupole_coupling_size_MHz": 6.44, "highest_NQR_line_MHz": 1.79}, "O3": {"Vzz_1e21_V_per_m2": 13.8, "asymmetry": 0.01, "Vzz_axis": "towards a neighbouring S", "isotope": "17O", "quadrupole_coupling_size_MHz": 8.54, "highest_NQR_line_MHz": 2.56}, "O4": {"Vzz_1e21_V_per_m2": -14.2, "asymmetry": 0.7, "Vzz_axis": "along b", "isotope": "17O", "quadrupole_coupling_size_MHz": 8.77, "highest_NQR_line_MHz": 2.44}, "O5": {"Vzz_1e21_V_per_m2": 13.4, "asymmetry": 0.06, "Vzz_axis": "towards a neighbouring S", "isotope": "17O", "quadrupole_coupling_size_MHz": 8.3, "highest_NQR_line_MHz": 2.49}, "O6": {"Vzz_1e21_V_per_m2": -9.85, "asymmetry": 0.9, "Vzz_axis": "at 89° to its shortest bond (to C)", "isotope": "17O", "quadrupole_coupling_size_MHz": 6.1, "highest_NQR_line_MHz": 1.64}, "O7": {"Vzz_1e21_V_per_m2": 13.8, "asymmetry": 0.12, "Vzz_axis": "towards a neighbouring S", "isotope": "17O", "quadrupole_coupling_size_MHz": 8.57, "highest_NQR_line_MHz": 2.56}}}, "ground_state": {"method": "r²SCAN+rVV10", "program": "our DFT code", "energy_above_hull_meV_per_atom": 53, "magnetic_order_without_4f_moments": "none"}, "notes_on_the_results": {"notes": ["In 10²¹ V/m², Vzz comes out as +4.66 (asymmetry 0.39) at Dy. That isn't given as a value, since the 4f electrons are frozen as a round shell, which leaves out their own gradient.", "By Löwdin's projections, O3's p orbital along the axis of Vzz holds 1.44 electrons, and the two across it 1.79 each on average; O4's p orbital along the axis of Vzz holds 1.93 electrons, and the two across it 1.56 each on average; O7's p orbital along the axis of Vzz holds 1.45 electrons, and the two across it 1.79 each on average. These counts move charge from anions to cations, so they compare only between sites with like neighbours, and to about 0.03 electron. In our tests such counts followed large changes of a gradient, but not always those of about 10%.", "Where the asymmetry is near 1, Vzz's sign and axis say little."]}, "run_times": {"this_property": ["Our DFT code, r²SCAN+rVV10 single point with electric field gradients (32 atoms, 120 k-points): 19 s on 16 vCPUs (AMD EPYC).", "Our DFT code, r²SCAN+rVV10 single point (32 atoms, 120 k-points): 27 s on 16 vCPUs (AMD EPYC).", "Together these used 12 vCPU-minutes."]}}